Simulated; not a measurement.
{"formula": "Cu15Si4", "space_group": "I-43d", "property": "relaxed structure and formation energy", "method": {"name": "r²SCAN", "program": "dft", "known_error": "On alloys and other crystals with few anions or none in our tests, it missed measured formation enthalpies by 0.05 eV per atom and volumes by 1.5% on average. Its competing phases and elements may have used one too. Put on one zero, their energies agreed within 0.13 meV per atom in nine of ten, but about one magnetic run in fifty ended in another state."}, "notes": ["A learned potential took the relaxation's first steps, and DFT finished it. No distortion of lower symmetry was looked for, except any that an order of spins or orbitals brings, so the crystal may be unstable against one.", "The hull is built from a list of measured and predicted phases of these elements, in the same method. Most of those were relaxed by a learned potential and then loosely by DFT, which in a few left the potential's cell as it was.", "In our tests the cohesive energies of 22 transition metals missed by 0.4 eV per atom on average, and a compound carries its elements' errors in proportion.", "The states at the Fermi level are averaged over about 0.1 eV.", "A label such as Cu1 counts that element's sites, in the structure's order.", "The formation energy is relative to fcc Cu and diamond Si.", "Our list of phases has no other structure of this formula, so none was compared."], "structure": {"cell": {"a": 9.613}, "sites": [["Cu", "12a", 0.375, 0, 0.25], ["Cu", "48e", 0.0388, 0.3874, 0.1626], ["Si", "16c", 0.2059, 0.2059, 0.2059]], "relaxed_in": "r²SCAN", "before_relaxation": {"source": "a measured one from the Crystallography Open Database", "space_group": "I-43d", "cell": {"a": 9.694}, "sites": [["Cu", "12a", 0.375, 0, 0.25], ["Cu", "48e", 0.04, 0.38, 0.16], ["Si", "16c", 0.2083, 0.2083, 0.2083]]}}, "values": {"formation_energy_eV_per_atom": -0.078, "energy_above_hull_meV_per_atom": 2, "cohesive_energy_eV_per_atom": 4.14, "band_gap_eV": 0.0, "states_at_fermi_level_per_eV_per_atom": 0.2, "unenhanced_sommerfeld_coefficient_mJ_per_K2_per_mol_of_atoms": 0.46, "density_g_per_cm3": 7.97, "volume_Å3_per_atom": 11.69, "magnetic_order": "none", "dimensions_of_bonding": 3, "is_polar": false, "nearest_neighbours_Å": {"Cu–Si": 2.41, "Cu–Cu": 2.46}, "neighbours": {"Cu1": "8 Cu (4 at 2.46 and 4 at 2.56 Å) and 4 Si at 2.60 Å [distorted cuboctahedron]", "Cu2": "3 Si (1 at 2.41, 1 at 2.49 and 1 at 2.55 Å) and 10 Cu at 2.46 to 2.99 Å", "Si": "12 Cu at 2.41 to 2.60 Å"}, "lowest_mixture_of_other_formulas": [{"formula": "Cu4Si", "space_group": "P2_13", "share_of_atoms": 0.987, "formation_energy_eV_per_atom": -0.081, "structure_is_from": "our own calculations"}, {"formula": "Si", "share_of_atoms": 0.013}], "energy_above_that_mixture_meV_per_atom": 2}, "measured": ["Measured at an unlisted temperature: a = 9.694 Å (Arkiv foer Kemi, Mineralogi och Geologi, B 11, 1, 1934; COD 1010631). Cells that old were often given in kX units, and so may be 0.2% too short. The relaxed volume is 2.5% smaller. In the measured cell, the relaxed fractional coordinates put every atom within 0.08 Å of its measured place.", "Measured: density 7.78 g/cm³ (cubic).", "Measured: volume 11.99 Å³/atom (diffraction)."], "notes_on_the_results": {"notes": ["The relaxed crystal is itself among the listed phases, one from the Materials Project, and the Materials Project or the COD lists a sample in its space group.", "No lower state came from starting with parallel spins."]}, "run_times": {"relaxation_and_ground_state": ["The learned potential PET-MAD, first guess at the structure, which DFT may not use (38 atoms): 13 s on 4 vCPUs (AMD EPYC).", "r²SCAN single point, 2 runs (38 atoms): 31 s (5×5×5 k-mesh, light settings) and 50 s (3×3×3 k-mesh, spin-polarised) on 4 vCPUs (AMD EPYC).", "r²SCAN single point, 3 runs (38 atoms): from 29 s (6×6×6 k-mesh) to 32 s (5×5×5 k-mesh, spin-polarised, light settings) on 16 vCPUs (AMD EPYC), summing to 91 s.", "r²SCAN relaxation (38 atoms, 5×5×5 k-mesh, 5 steps): 33 s on 16 vCPUs (AMD EPYC).", "r²SCAN single point with band energies, 2 runs (38 atoms, 5×5×5 k-mesh, bands at 29 k-points): 26 to 40 s each on 16 vCPUs (AMD EPYC).", "Together these used 57 vCPU-minutes."]}}